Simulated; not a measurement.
{"formula": "Sr5Au3", "space_group": "I4/mcm", "property": "Mössbauer parameters", "of": {"nucleus": "197Au"}, "method": {"name": "r²SCAN", "program": "dft", "known_error": "Those of linear gold(I) were 11 to 38% too small, and those of square-planar gold(III) up to 1.9 mm/s off, most of all where the measured one is near zero."}, "notes": ["Spin–orbit coupling is left out, which can move the gradients at and beside Au. In our tests it moved some heavy elements' by next to nothing, and Bi's in Bi₂Se₃ by over half.", "The line was fitted to shifts from −1.47 to +2.45 mm/s, so one outside that range may be further off."], "structure": {"cell": {"a": 8.246, "c": 15.692}, "sites": [["Sr", "4c", 0, 0, 0], ["Sr", "16l", 0.1716, 0.6716, 0.1428], ["Au", "4a", 0, 0, 0.25], ["Au", "8h", 0.3756, 0.8756, 0]], "relaxed_in": "r²SCAN", "starting_structure": "a calculated one from the Alexandria database"}, "values": {"sites": {"Au1": {"isomer_shift_mm_per_s": null, "quadrupole_splitting_mm_per_s": -1.43, "Vzz_1e21_V_per_m2": -13.5, "asymmetry": 0, "Vzz_axis": "along c"}, "Au2": {"isomer_shift_mm_per_s": null, "quadrupole_splitting_mm_per_s": -1.26, "Vzz_1e21_V_per_m2": -11.8, "asymmetry": 0.1, "Vzz_axis": "at right angles to c (towards a neighbouring Au)"}}}, "ground_state": {"method": "r²SCAN", "program": "dft", "energy_above_hull_meV_per_atom": 11, "magnetic_order": "none"}, "notes_on_the_results": {"notes": ["The parameters are for atoms at rest. Velocities are for the γ ray of 77.3 keV. The splitting has the sign of eQVzz, for the ground level's tabulated quadrupole moment Q of +547 mb (Stone, IAEA, INDC(NDS)-0833, 2021). A site's number counts its element's sites in the structure's order.", "At Au1 the isomer shift comes out as +5.61 mm/s.", "At Au2 the isomer shift comes out as +6.99 mm/s.", "By Löwdin's projections in the DFT code, Au1's d orbitals hold 9.71 electrons, and dxy + dx²−y² − (dxz + dyz)/2 − dz² is 0.00, with z along the axis of Vzz; Au2's d orbitals hold 9.69 electrons, and dxy + dx²−y² − (dxz + dyz)/2 − dz² is 0.00, with z along the axis of Vzz. These counts move charge from anions to cations, so they compare only between sites with like neighbours, and to about 0.03 electron. A positive imbalance makes Vzz more positive, but uneven p orbitals, which aren't counted, often outweigh it.", "The isomer shift is against a source in Pt, from the density at the nucleus by a straight line that is fitted to the measured shifts of 12 sites. It misses those by nearly a fifth of their range, so the shift isn't given as a value."]}, "run_times": {"this_property": ["r²SCAN single point with electric field gradients (16 atoms, 392 k-points): 1.9 min on 4 vCPUs (Intel Xeon).", "r²SCAN single point with electric field gradients on a coarser k-mesh as a check (16 atoms, 200 k-points): 54 s on 4 vCPUs (Intel Xeon).", "r²SCAN single point (16 atoms, 200 k-points): 18 s on 16 vCPUs (AMD EPYC).", "Together these used 16 vCPU-minutes."]}}